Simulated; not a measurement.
{"material": "Fm-3m Rh(110) on I-43d Cu₁₅Si₄(110)", "family": "joints between two conductors", "design": {"substrate": "Cu15Si4", "film": "Rh", "fit": 1}, "method": "One abrupt interface between two stoichiometric slabs in vacuum, at 0 K, with the film strained to the substrate. Indices are on the axes of each space group's standard setting. Each crystal was relaxed beforehand in r²SCAN+rVV10 in VASP. The learned potential PET-MAD ranked its faces and endings, and with D3 chose the arrangement, and but for magnetic metals and some other magnets set the film's thinning and inner displacements and each slab's far face, which DFT holds as they are. r²SCAN+rVV10 in our DFT code (PAW, 480 eV, dipole correction) relaxed up to 6 Å on each side of the interface, and the same atoms of each slab alone, for up to three pairs of endings. The values are those of the pair with the highest work of separation less the cost of its two cuts, which is the potential's less what the bare slabs gain in DFT.", "check_against_measurements": {"summary": "The works were compared with published values for 30 pairs. The 6 pairs of solid elements, whose values rest on estimated surface energies, were 0.27 J/m² off (root mean square), but the 24 of a metal on a carbide, nitride or boride, mostly measured as liquid drops and then raised by 28% (the median by which the solid metals' calculated surface energies exceed their liquids' measured surface tensions), were 1.3 J/m² too high on average, and their differences hardly beat predicting none (1.15 against 1.26 J/m²). The work functions of 41 faces, nearly all of elements, were 0.31 eV off, and 0.11 eV too low on average. Works between other compounds, and the distance, are unchecked. About a fifth of the library was added after this comparison: most of its magnets, ordered alloys and semimetals, every crystal of over 24 atoms, and those with Pr, Nd or a noble gas.", "properties": {"work of separation": {"bar": "missed, with an error in a change of 1.18 J/m², against a bar of 0.45 and 1.44 for predicting no change", "least_change_taken_as_resolved": "1.45 J/m²"}, "contact potential": {"bar": "missed, with an error in a change of 0.41 eV, against a bar of 0.30 and 0.82 for predicting no change", "least_change_taken_as_resolved": "0.45 eV"}}}, "warnings": ["Only those faces of Cu₁₅Si₄ that have small cells were tried, so it may have one of lower energy.", "Nothing tests how far the two crystals would react in time, or whether this interface could be grown. Other faces, endings or oxygen contents can give very different values."], "caution": "Some of these results are doubtful; see the notes after them.", "substrate": {"formula": "Cu15Si4", "space_group": "I-43d", "lattice_lengths_A": [9.591, 9.591, 9.591], "face": "(110)", "cells_in_the_ending": 1, "outer_planes_before_relaxing": "Cu, Cu₃ at 0.5 Å, Cu₂Si at 0.9 Å, Si₂ at 1.4 Å (the cut goes through a plane of Cu₂, and leaves it partly filled, with Cu)", "on_the_relaxed_bare_face": "each element's outermost atom lies at a depth of 0.0 Å for Cu and 0.6 Å for Si", "bare_work_function_eV": 4.47}, "film": {"formula": "Rh", "space_group": "Fm-3m", "lattice_lengths_A": [3.795, 3.795, 3.795], "face": "(110)", "cells_in_the_ending": 1, "outer_planes_before_relaxing": "Rh, Rh at 1.3 Å, Rh at 2.7 Å", "note": "The lattice lengths are the unstrained crystal's, and the bare levels the strained film's.", "bare_work_function_eV": 4.51}, "fit": "6 cells of Rh(110) on 1 of Cu₁₅Si₄(110), with [1-10] along [1-1-1], in 65.1 Å² and 130 atoms; the film is strained by +3.2% and +3.2% in the plane and −1.5% along its normal", "values": {"work_of_separation_J_per_m2": 4.56, "shortest_distance_across_A": 2.26, "contact_potential_eV": 0.04}, "standard_errors": {"work_of_separation_J_per_m2": 0.03, "contact_potential_eV": 0.07}, "definitions": {"work_of_separation_J_per_m2": "The energy to part the interface into two relaxed slabs, with the film still strained.", "shortest_distance_across_A": "The shortest distance between an atom of the substrate and one of the film.", "contact_potential_eV": "The film's work function less the substrate's, on the bare faces that join.", "standard_errors": "Rough allowances for tied endings, a field in a slab, charge in r²SCAN's bands or a semimetal's gap on the k-mesh. They aren't statistical, and leave out the method's own error."}, "search": ["the learned potential PET-MAD, with D3's dispersion, relaxed 48 placings of 3 pairs of endings, and has a work of separation of 4.86 J/m² for this one", "Cu₁₅Si₄ ends, before relaxing and in one cell of its face, in Cu, Cu₃ at 0.5 Å, Cu₂Si at 0.9 Å, Si₂ at 1.4 Å (the cut goes through a plane of Cu₂, and leaves it partly filled, with Cu)"], "other_endings": ["in the same DFT with Cu₁₅Si₄ ending in Cu₃, Cu₂Si at 0.5 Å, Si₂ at 1.0 Å, Cu₂Si at 1.5 Å, which ranks 0.03 J/m² behind: contact potential −0.11 eV and work of separation 4.50 J/m², with a bare work function of 4.62 eV for Cu₁₅Si₄ and Rh–Si nearest across (its joined cell's furthest atom, of Si, moved 1.60 Å; less sure, for a rearranged joined cell and the start of a reaction or of mixing)", "in the same DFT with Cu₁₅Si₄ ending in Cu₂, Cu₂ at 0.4 Å, Cu at 0.7 Å, Cu₃ at 1.1 Å, which ranks 0.36 J/m² behind: contact potential +0.08 eV and work of separation 4.16 J/m², with a bare work function of 4.43 eV for Cu₁₅Si₄ and Rh–Si nearest across (its joined cell's furthest atom, of Cu, moved 1.15 Å)", "another pair of endings ties with the first, in this ranking or in the potential's alone, so its values could have come first"], "bonding": "shortest distance across 2.26 Å (Rh–Si, the film's atom first); contacts within 1.17 times their covalent radii and 0.7 Å of both atoms' shortest: Rh–Si 16.9 per nm² at 2.26–2.71 Å, Rh–Cu 49.2 per nm² at 2.47–3.04 Å", "structure": {"cell_A": [[8.306, 0.0, 0.0], [-2.769, 7.831, 0.0], [0.0, 0.0, 38.4]], "symbols": "Cu Cu Cu Cu Cu Cu Cu Si Cu Cu Si Si Cu Cu Si Cu Cu Cu Cu Cu Cu Cu Cu Cu Cu Cu Si Cu Cu Si Si Cu Cu Si Cu Cu Cu Cu Cu Cu Cu Cu Cu Cu Cu Si Cu Cu Si Si Cu Cu Si Cu Cu Cu Cu Cu Cu Cu Cu Cu Cu Cu Si Cu Cu Si Si Cu Cu Si Cu Cu Cu Cu Rh Rh Rh Rh Rh Rh Rh Rh Rh Rh Rh Rh Rh Rh Rh Rh Rh Rh Rh Rh Rh Rh Rh Rh Rh Rh Rh Rh Rh Rh Rh Rh Rh Rh Rh Rh Rh Rh Rh Rh Rh Rh Rh Rh Rh Rh Rh Rh Rh Rh Rh Rh Rh Rh", "substrate_atoms": 76, "positions_from_the_learned_potential_A": [[3.6, 5.79, 7.03], [7.44, 2.22, 7.4], [1.7, 7.41, 7.36], [0.98, 0.57, 7.5], [-0.38, 4.57, 7.63], [3.62, 3.48, 7.98], [5.92, 6.05, 7.88], [5.27, 1.7, 8.09], [4.17, 7.78, 8.21], [1.8, 5.22, 8.53], [1.17, 2.81, 8.41], [-0.24, 6.7, 8.6], [3.03, 1.25, 8.8], [5.9, 3.84, 8.95], [4.04, 5.47, 9.34], [7.19, 1.89, 9.8], [2.06, 7.58, 9.71], [0.96, 0.44, 9.87], [0.04, 4.47, 10.04], [2.66, 3.44, 10.23], [-2.06, 5.83, 10.41], [4.86, 2.12, 10.5], [4.28, 7.36, 10.74], [0.07, 6.83, 11.02], [0.67, 2.47, 11.28], [2.29, 5.64, 11.22], [6.67, 3.59, 11.5], [4.48, 4.57, 11.58], [2.82, 1.38, 11.71], [-2.03, 7.83, 12.14], [4.89, 0.06, 12.09], [7.0, 1.38, 12.42], [0.35, 4.6, 12.57], [2.52, 3.57, 12.67], [-1.88, 5.58, 12.91], [4.85, 2.45, 12.92], [4.23, 6.85, 13.1], [0.08, 7.44, 13.44], [0.89, 1.85, 13.6], [2.08, 5.87, 13.77], [6.98, 3.41, 13.94], [4.22, 4.51, 14.1], [5.04, 0.4, 14.44], [-2.1, 7.4, 14.5], [3.15, 2.09, 14.7], [-0.25, 5.56, 14.86], [1.43, 3.83, 14.94], [7.27, 1.22, 15.26], [3.88, 6.54, 15.49], [5.32, 2.64, 15.49], [5.88, 5.14, 15.67], [0.01, 7.75, 15.97], [1.21, 1.71, 16.04], [1.69, 5.97, 16.19], [-0.71, 3.55, 16.33], [3.64, 4.2, 16.47], [5.47, 0.4, 16.89], [5.7, 7.38, 16.77], [3.26, 1.84, 17.41], [-0.48, 5.81, 17.44], [1.42, 3.81, 17.66], [5.6, 2.74, 17.85], [2.9, 5.93, 18.21], [-0.16, 1.82, 17.88], [1.17, 7.59, 18.62], [1.61, 0.15, 18.52], [5.39, 5.24, 18.07], [3.57, 3.76, 18.85], [-0.83, 3.9, 18.84], [1.01, 5.54, 19.64], [4.4, 7.68, 18.68], [4.37, 5.9, 20.16], [4.21, 1.77, 19.76], [-1.42, 5.95, 19.82], [1.51, 2.17, 19.74], [6.79, 1.86, 19.88], [-0.05, 3.88, 31.37], [6.87, 1.92, 30.22], [5.49, 3.88, 28.87], [6.87, 1.92, 27.52], [-0.05, 3.88, 26.24], [6.86, 1.91, 24.94], [-0.08, 3.86, 23.62], [6.86, 1.88, 22.35], [-0.07, 3.78, 21.03], [5.49, 7.79, 31.37], [4.1, 5.84, 30.22], [2.72, 7.8, 28.87], [4.1, 5.84, 27.52], [5.49, 7.8, 26.24], [4.11, 5.85, 24.98], [5.51, 7.81, 23.58], [4.09, 5.85, 22.41], [0.02, 0.04, 20.94], [5.49, 3.88, 31.37], [4.1, 1.92, 30.22], [2.72, 3.88, 28.87], [4.1, 1.92, 27.52], [5.49, 3.88, 26.24], [4.11, 1.91, 24.92], [5.5, 3.86, 23.52], [4.12, 1.93, 22.28], [5.46, 3.9, 20.64], [2.72, 7.79, 31.37], [1.34, 5.84, 30.22], [-0.05, 7.8, 28.87], [1.33, 5.84, 27.52], [2.72, 7.8, 26.24], [1.34, 5.82, 24.92], [2.68, 7.79, 23.51], [1.26, 5.83, 22.29], [2.69, 7.52, 20.68], [2.72, 3.88, 31.37], [1.34, 1.92, 30.22], [-0.05, 3.88, 28.87], [1.33, 1.92, 27.52], [2.72, 3.88, 26.24], [1.34, 1.93, 24.93], [2.74, 3.89, 23.6], [1.39, 1.94, 22.31], [2.7, 4.02, 20.96], [-0.05, 7.79, 31.37], [-1.43, 5.84, 30.22], [5.49, 7.8, 28.87], [-1.44, 5.84, 27.52], [-0.05, 7.8, 26.24], [-1.44, 5.85, 24.93], [-0.03, 7.81, 23.55], [-1.42, 5.84, 22.33], [-0.02, 7.82, 20.88]], "relaxed_positions_A": [[3.6, 5.79, 7.03], [7.44, 2.22, 7.4], [1.7, 7.41, 7.36], [0.98, 0.57, 7.5], [-0.38, 4.57, 7.63], [3.62, 3.48, 7.98], [5.92, 6.05, 7.88], [5.27, 1.7, 8.09], [4.17, 7.78, 8.21], [1.8, 5.22, 8.53], [1.17, 2.81, 8.41], [-0.24, 6.7, 8.6], [3.03, 1.25, 8.8], [5.9, 3.84, 8.95], [4.04, 5.47, 9.34], [7.19, 1.89, 9.8], [2.06, 7.58, 9.71], [0.96, 0.44, 9.87], [0.04, 4.47, 10.04], [2.66, 3.44, 10.23], [-2.06, 5.83, 10.41], [4.86, 2.12, 10.5], [4.28, 7.36, 10.74], [0.07, 6.83, 11.02], [0.67, 2.47, 11.28], [2.29, 5.64, 11.22], [6.67, 3.59, 11.5], [4.48, 4.57, 11.58], [2.82, 1.38, 11.71], [-2.03, 7.83, 12.14], [4.89, 0.06, 12.09], [7.0, 1.38, 12.42], [0.35, 4.6, 12.57], [2.52, 3.57, 12.67], [-1.88, 5.58, 12.91], [4.85, 2.45, 12.92], [4.23, 6.85, 13.1], [0.08, 7.44, 13.44], [0.89, 1.85, 13.6], [2.08, 5.87, 13.77], [6.98, 3.41, 13.94], [4.22, 4.51, 14.1], [5.04, 0.4, 14.44], [-2.1, 7.39, 14.51], [3.16, 2.1, 14.7], [-0.26, 5.56, 14.88], [1.42, 3.84, 14.96], [7.27, 1.22, 15.26], [3.87, 6.53, 15.5], [5.32, 2.62, 15.51], [5.88, 5.13, 15.69], [-0.01, 7.74, 15.99], [1.22, 1.71, 16.04], [1.68, 5.98, 16.22], [-0.73, 3.54, 16.34], [3.65, 4.19, 16.49], [5.55, 0.42, 16.92], [5.7, 7.37, 16.77], [3.26, 1.83, 17.41], [-0.47, 5.79, 17.46], [1.42, 3.79, 17.66], [5.6, 2.74, 17.89], [2.93, 5.96, 18.2], [-0.19, 1.8, 17.86], [1.19, 7.59, 18.64], [1.62, 0.15, 18.54], [5.41, 5.25, 18.11], [3.56, 3.77, 18.86], [-0.82, 3.88, 18.88], [1.04, 5.53, 19.65], [4.48, 7.65, 18.74], [4.35, 5.86, 20.19], [4.19, 1.78, 19.79], [-1.4, 5.95, 19.85], [1.43, 2.16, 19.77], [6.82, 1.84, 19.91], [-0.04, 3.87, 31.42], [6.88, 1.91, 30.27], [5.5, 3.88, 28.92], [6.88, 1.91, 27.57], [-0.04, 3.87, 26.29], [6.87, 1.91, 24.99], [-0.07, 3.86, 23.67], [6.89, 1.88, 22.38], [-0.07, 3.82, 21.08], [5.5, 7.78, 31.42], [4.11, 5.83, 30.27], [2.73, 7.79, 28.92], [4.11, 5.83, 27.57], [5.49, 7.79, 26.29], [4.12, 5.84, 25.02], [5.5, 7.8, 23.65], [4.09, 5.84, 22.44], [0.02, 0.01, 21.02], [5.5, 3.87, 31.42], [4.11, 1.91, 30.27], [2.73, 3.88, 28.92], [4.11, 1.91, 27.57], [5.49, 3.87, 26.29], [4.11, 1.91, 24.96], [5.5, 3.85, 23.58], [4.11, 1.92, 22.32], [5.48, 3.87, 20.71], [2.73, 7.78, 31.42], [1.34, 5.83, 30.27], [-0.04, 7.79, 28.92], [1.34, 5.83, 27.57], [2.72, 7.79, 26.29], [1.34, 5.82, 24.96], [2.7, 7.79, 23.58], [1.28, 5.82, 22.33], [2.7, 7.53, 20.73], [2.73, 3.87, 31.42], [1.34, 1.91, 30.27], [-0.04, 3.88, 28.92], [1.34, 1.91, 27.57], [2.72, 3.87, 26.29], [1.35, 1.91, 24.98], [2.75, 3.88, 23.65], [1.37, 1.93, 22.34], [2.73, 3.97, 20.99], [-0.04, 7.78, 31.42], [-1.43, 5.83, 30.27], [5.5, 7.79, 28.92], [-1.43, 5.83, 27.57], [-0.04, 7.79, 26.29], [-1.43, 5.85, 24.97], [-0.04, 7.8, 23.6], [-1.41, 5.83, 22.36], [-0.03, 7.82, 20.93]], "largest_force_eV_per_A": 0.036}, "notes_on_the_results": {"warnings": ["The joined cell has rearranged, moving an atom of Cu in Cu₁₅Si₄ by 2.1 Å, and another search could end elsewhere."]}, "run_times": ["structure search with the learned potential PET-MAD and D3 (130 atoms): 374 s on 16 vCPUs (AMD EPYC).", "r²SCAN+rVV10 relaxation of a slab in our DFT code, 7 runs (54 to 130 atoms): 22 to 358 s each on 16 vCPUs (AMD EPYC).", "r²SCAN+rVV10 single point of a slab in our DFT code, 7 runs (54 to 130 atoms): 50 to 468 s each on 16 vCPUs (AMD EPYC)."]}